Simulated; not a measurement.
{"formula": "LiMn(AsO4)(CO3)", "space_group": "P2_1", "property": "Bader charges", "method": {"name": "r²SCAN+U (U = 1.7 eV on Mn), with Bader's analysis of the density", "program": "our DFT code", "known_error": "In our tests on over 100 crystals, our DFT code's and VASP's mean charges of an element differed by 0.01 e in the median, and by about 0.3 e at most, in perchlorates, where our DFT code's match a calculation with all the electrons."}, "notes": ["Sites are numbered by element in the order of the structure's list, and are given only where an element's atoms differ by 0.05 e or more.", "A Bader charge is not an oxidation state: in a salt it's usually smaller, and in an alloy it also counts how the atoms share the space.", "Our own script averages the atoms' charges, and gives any maximum of the density on a bond between two like atoms of a non-metal or metalloid to those atoms.", "The remaining notes are on the crystal's structure and ground state.", "In our tests on oxides, the gap in r²SCAN with a U missed measured ones by 0.5 eV on average, and was about as often too wide as too narrow.", "r²SCAN+U can choose the wrong magnetic order, or give one to a crystal that really has none."], "caution": "The crystal's structure or ground state is in some doubt; see the notes after the results.", "values": {"mean_charges_e": {"Li": 0.92, "Mn": 2.05, "C": 2.38, "As": 2.88, "O": -1.18}, "charges_of_unlike_sites_e": {"O1": -1.14, "O2": -1.2, "O3": -1.17, "O4": -1.12, "O5": -1.28, "O6": -1.18, "O7": -1.15}, "mean_basin_volumes_Å3": {"Li": 3.4, "Mn": 6.9, "C": 3.4, "As": 7.7, "O": 16.3}}, "structure": {"cell": {"a": 5.192, "b": 6.316, "c": 8.543, "beta": 93.55}, "sites": [["Li", "2a", 0.2282, 0, 0.3093], ["Mn", "2a", 0.2084, 0.6936, 0.8287], ["C", "2a", 0.2807, 0.7102, 0.5588], ["As", "2a", 0.2783, 0.1898, 0.9292], ["O", "2a", 0.0528, 0.6926, 0.617], ["O", "2a", 0.1327, 0.1804, 0.1], ["O", "2a", 0.1885, 0.3954, 0.8137], ["O", "2a", 0.1972, 0.987, 0.8102], ["O", "2a", 0.3204, 0.7488, 0.4228], ["O", "2a", 0.3992, 0.6983, 0.0235], ["O", "2a", 0.4623, 0.6897, 0.6735]], "relaxed_in": "r²SCAN+U (U = 1.7 eV on Mn)", "starting_structure": "a calculated one from the Alexandria database"}, "ground_state": {"method": "r²SCAN+U", "program": "our DFT code", "energy_above_hull_meV_per_atom": 50, "magnetic_order": "antiferromagnetic"}, "notes_on_the_results": {"notes": ["The basins leave out 3% of the cell, where the density is under 0.001 electrons per bohr³.", "The remaining notes are on the crystal's structure and ground state.", "In rougher runs, whose k-points may differ, another magnetic order lies only 0.2 meV per Mn above the one that is given, and has a gap in r²SCAN+U that is about 0.3 eV wider."]}, "run_times": {"this_property": ["Our DFT code, r²SCAN+U single point with Bader charges (22 atoms, 126 k-points, spin-polarised): 80 s on 16 vCPUs (Intel Xeon)."]}}